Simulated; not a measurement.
{"formula": "CoAuSe2", "space_group": "P2_1/m", "property": "electric field gradients and quadrupole couplings", "method": {"name": "r²SCAN", "program": "dft", "known_error": "These runs use's own PAW data, which differ from the ground state's."}, "notes": ["The gradients are for atoms at rest. Vzz is the tensor's principal value of largest size. A coupling is the size of eQVzz/h, for the isotope's tabulated quadrupole moment Q (Stone, IAEA, INDC(NDS)-0833, 2021). A site's number counts its element's sites in the structure's order.", "Spin–orbit coupling is left out, which can move the gradients at and beside Au. In our tests it moved some heavy elements' by next to nothing, and Bi's in Bi₂Se₃ by over half."], "caution": "Some of these results are doubtful; see the notes after them.", "values": {"sites": {"Co": {"Vzz_1e21_V_per_m2": 4.19, "asymmetry": 0.01, "isotope": "59Co", "quadrupole_coupling_size_MHz": 42.6, "highest_NQR_line_MHz": 9.12}, "Au": {"Vzz_1e21_V_per_m2": -39.8, "asymmetry": 0.02, "Vzz_axis": "towards a neighbouring Se", "isotope": "197Au", "quadrupole_coupling_size_MHz": 527, "highest_NQR_line_MHz": 263}, "Se1": {"Vzz_1e21_V_per_m2": 10.1, "asymmetry": 0.07}, "Se2": {"Vzz_1e21_V_per_m2": 10.1, "asymmetry": 0.09}}}, "structure": {"cell": {"a": 6.133, "b": 3.54, "c": 7.55, "beta": 105.71}, "sites": [["Co", "2e", 0.2496, 0.25, 0.0026], ["Au", "2e", 0.7719, 0.25, 0.4989], ["Se", "2e", 0.6409, 0.25, 0.1645], ["Se", "2e", 0.8639, 0.25, 0.8334]], "relaxed_in": "r²SCAN", "starting_structure": "a calculated one from the Alexandria database"}, "ground_state": {"method": "r²SCAN", "program": "dft", "energy_above_hull_meV_per_atom": 0, "magnetic_order": "none"}, "notes_on_the_results": {"notes": ["By Löwdin's projections in the DFT code, Au's d orbitals hold 9.71 electrons, and dxy + dx²−y² − (dxz + dyz)/2 − dz² is +0.21, with z along the axis of Vzz. These counts move charge from anions to cations, so they compare only between sites with like neighbours, and to about 0.03 electron. A positive imbalance makes Vzz more positive, but uneven p orbitals, which aren't counted, often outweigh it.", "The gradient at Au is less sure than the known error says. Those of linear gold(I) were 11 to 38% too small, and those of square-planar gold(III) up to 1.9 mm/s off, most of all where the measured one is near zero.", "At Co, Se1 and Se2, a coarser mesh of k-points may change the gradient by up to a quarter, or by 0.04 × 10²¹ V/m² where it is small.", "The remaining notes are on the crystal's structure and ground state.", "The ground state's bands, in r²SCAN, touch or overlap only slightly, and that functional can close a real gap.", "Spin–orbit coupling takes the ground state's density of states at the Fermi level from 0.05 to 0.09 per eV per atom."]}, "run_times": {"this_property": ["r²SCAN single point with electric field gradients (8 atoms, 2,464 k-points): 53 s on 16 vCPUs (Intel Xeon).", "r²SCAN single point with electric field gradients on a coarser k-mesh as a check (8 atoms, 1,152 k-points): 98 s on 4 vCPUs (Intel Xeon).", "r²SCAN single point (8 atoms, 540 k-points): 14 s on 16 vCPUs (Intel Xeon).", "Together these used 24 vCPU-minutes."]}}